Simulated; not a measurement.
{"formula": "LaHfNbO6", "space_group": "P-31c", "property": "elastic stiffness", "method": {"name": "r²SCAN, from the stresses under strains of about 1% with the atoms relaxed, at 0 K", "program": "dft", "known_error": "In our tests of r²SCAN on semiconductors and insulators without moments, the bulk modulus was typically 6% from the measured one (167 crystals), and the shear modulus 4%, mostly too high (57)."}, "notes": ["The constants are the independent ones, in Voigt's notation, with x along a and y in the plane of a and b.", "The first three moduli are a polycrystal's, as Hill's means of Reuss's and Voigt's bounds, and they give the sound speeds and the Debye temperature. The hydrostatic bulk modulus is a single crystal's, in the limit of zero pressure. The minimum conductivity is Cahill's estimate of what vibrations alone would carry in the same solid fully disordered, at high temperature, and isn't the crystal's.", "An elastically stable crystal can still have unstable vibrations.", "The values leave out spin–orbit coupling.", "The remaining notes are on the crystal's structure and ground state.", "In a wide-gap oxide of Ti, V, Nb, Ta, Mo or W, the gap in r²SCAN is typically 0 to 15% below the measured edge of absorption, by our tests."], "values": {"bulk_modulus_GPa": 142, "shear_modulus_GPa": 56.6, "young_modulus_GPa": 150, "poisson_ratio": 0.32, "elastically_stable": true, "elastic_constants_GPa": {"C11": 277, "C12": 141, "C13": 94.5, "C33": 151, "C44": 54.7, "C15": 21.0}, "density_g_per_cm3": 6.53, "hydrostatic_bulk_modulus_GPa": 132, "bulk_modulus_bounds_GPa": [132, 152], "shear_modulus_bounds_GPa": [52.6, 60.5], "universal_anisotropy_index": 0.89, "bulk_over_shear_modulus": 2.51, "young_moduli_along_x_y_z_GPa": [171, 171, 108], "linear_compressibilities_along_x_y_z_per_TPa": [1.25, 1.25, 5.06], "longitudinal_sound_speed_km_per_s": 5.77, "transverse_sound_speed_km_per_s": 2.94, "mean_sound_speed_km_per_s": 3.3, "debye_temperature_K": 405, "minimum_lattice_thermal_conductivity_W_per_m_K": 1.1}, "structure": {"cell": {"a": 5.392, "c": 10.233}, "sites": [["La", "2b", 0, 0, 0], ["Hf", "2c", "1/3", "2/3", 0.25], ["Nb", "2d", "2/3", "1/3", 0.25], ["O", "12i", 0.0117, 0.3742, 0.6424]], "relaxed_in": "r²SCAN", "starting_structure": "a calculated one from the Alexandria database"}, "ground_state": {"method": "r²SCAN", "program": "dft", "energy_above_hull_meV_per_atom": 69, "magnetic_order": "none"}, "run_times": {"this_property": ["r²SCAN relaxation in a fixed cell for the elastic constants, 5 runs (18 atoms, 75 k-points): from 6 s (1 step) to 23 s (6 steps) on 16 vCPUs (AMD EPYC), summing to 82 s."]}}